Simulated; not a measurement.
{"series": "O K edges: oxygen vacancies in amorphous In–Ga oxide (In:Ga = 3:1)", "what_changes": "the site", "about": "These values are gathered from the members' own records, and the series may have further members that aren't given here. A pair of members is compared in the methods that have both. The methods disagree on it if two put it in opposite orders, each by more than any stated margin, and it's otherwise too close to tell if one is within that margin. Signs are counted likewise. A percentage is null where the mean size is within the margin. Agreement between methods doesn't show that they're right.", "quantities": [{"quantity": "the edge of the most changed O within 4 Å at charge 0, in eV", "methods_and_checks": ["Plane-wave PAW DFT in VASP 6.6.1, with the potentials In_d, Ga_d_GW, Zn, O and H, at 450 eV, in a periodic amorphous cell of about 72 metal atoms, made self-consistent at the one k-point (¼, ¼, ¼). Each run begins with a rough one in PBEsol, which in a charged cell gives a BRMIX warning, as it starts from neutral atoms. Every run is a single point at a structure that r²SCAN relaxed in our DFT code, in a cell that a learned potential had quenched. A defect's structure is a minimum from a search about one site. It needn't be the lowest there, nor its charge the stable one. The cell has one defect for about 100 O, and a uniform background cancels any charge. Its O are matched to the perfect film's by the least movement, which also names any vacant site, and a distance from the defect is from the nearest of that site and its H. The O K edge is the absorption of X-rays by one O's 1s electron, in the dipole approximation, as the mean of three polarisations. The cell is made self-consistent, without spin, with a whole 1s electron or half of one taken from that O and from the cell, in the meta-GGA r²SCAN or LAK. With that density held, the empty levels are found at four special k-points. A line's energy is its level, plus the cost in total energy of the whole hole in the same functional, plus one constant for each method, which puts crystalline ZnO's highest peak at 537.6 eV, the median of seven published spectra, which span 1.1 eV. Lines are Gaussians, 1 eV wide at half height, and there are no vibrations or excitations of a second electron. Everything is for 528 to 548 eV. The edge is where the cross-section first reaches 0.25 Mb, the mean energy is weighted by it, and a peak is a maximum that stands out by 3% of the highest. An initial-state shift is the depth of r²SCAN's 1s level with no hole, less the mean in the perfect cell. For that, the levels of the half of the atoms that lie furthest from the defect are aligned with the perfect cell's. The O is the hydroxyl's, or at a vacancy the one within 4 Å whose level the vacancy changes most, up or down. It's compared with the O at the same site of the perfect film. A film's spectrum would be the mean over all its O. In, Ga and Zn count as bonded to O within 2.65, 2.35 and 2.5 Å, and to H within 2.45, 2.2 and 2.25, and H to O within 1.3. At three sites in r²SCAN with a whole hole, a 3×3×3 mesh in place of the four k-points changed the cross-section by 1% on average, and moved the edge and peaks by at most 0.1 eV, though a faint peak can come or go. No larger cell was tried, and no second code has repeated a spectrum. Six measured peaks of crystalline β-Ga₂O₃, In₂O₃ and Mg(OH)₂ were compared with our nearest ones. On the scale that we had fixed beforehand, from the highest peaks of ZnO and MgO, r²SCAN's with a whole hole were 1.0 eV off on average, or 30% of the peaks' spacing, which misses our bar of 15%. That matched different peaks of MgO, so after seeing the spectra we set the scale here on ZnO alone. On it the miss is 0.5 eV (15%) with a whole hole in either functional, which is no fresh test. Half a hole does as well on the oxides, but gives no separate first peak in the hydroxide. The heights weren't checked, and we found no measured spectrum of a film like these or of a defect."], "members": [{"note": "Its form is shallow in r²SCAN, and may ionise in a larger cell.", "r²SCAN, whole hole": 531.69, "r²SCAN, half a hole": 531.59, "LAK, whole hole": 531.64}, {"r²SCAN, whole hole": 531.44, "r²SCAN, half a hole": 531.25, "LAK, whole hole": 531.4}, {"note": "Its form is shallow in r²SCAN, and may ionise in a larger cell. Its form leaves a lasting rearrangement of the film.", "r²SCAN, whole hole": 529.87, "r²SCAN, half a hole": 529.41, "LAK, whole hole": 529.79}, {"member": "cell 3, site 103, O 152 (In2Ga)", "note": "Its form is shallow in r²SCAN, and may ionise in a larger cell.", "r²SCAN, whole hole": 531.86, "r²SCAN, half a hole": 531.73}, {"member": "cell 3, site 142, O 168 (In2Ga2)", "r²SCAN, whole hole": 531.31, "LAK, whole hole": 531.26}, {"note": "Its form is shallow in r²SCAN, and may ionise in a larger cell. Its form relaxes to another structure in HSE06.", "r²SCAN, half a hole": 530.92, "LAK, whole hole": 531.16}, {"member": "cell 5, site 174, O 99 (InGa2)", "r²SCAN, whole hole": 532.15, "r²SCAN, half a hole": 532.06, "LAK, whole hole": 532.16}, {"note": "Its form is shallow in r²SCAN, and may ionise in a larger cell.", "r²SCAN, whole hole": 531.37, "r²SCAN, half a hole": 531.1, "LAK, whole hole": 531.34}, {"note": "Its form is shallow in r²SCAN, and may ionise in a larger cell.", "r²SCAN, whole hole": 530.92, "r²SCAN, half a hole": 530.89, "LAK, whole hole": 530.8}, {"member": "cell 5, site 89, O 135 (In3Ga)", "r²SCAN, whole hole": 531.39, "LAK, whole hole": 531.37}, {"member": "cell 6, site 129, O 72 (In4)", "note": "Its form is shallow in r²SCAN, and may ionise in a larger cell.", "LAK, whole hole": 531.49}, {"note": "Its form is shallow in r²SCAN, and may ionise in a larger cell.", "r²SCAN, half a hole": 531.08, "LAK, whole hole": 531.4}, {"note": "Its form is shallow in r²SCAN, and may ionise in a larger cell. Its form relaxes to another structure in HSE06."}, {"member": "cell 7, site 156, O 126 (In4)", "note": "Its form is shallow in r²SCAN, and may ionise in a larger cell.", "r²SCAN, half a hole": 530.78, "LAK, whole hole": 531.11}, {"member": "cell 7, site 162, O 108 (In2Ga)", "note": "Its form is shallow in r²SCAN, and may ionise in a larger cell. Its form leaves a lasting rearrangement of the film.", "r²SCAN, whole hole": 531.55, "r²SCAN, half a hole": 531.37}, {"r²SCAN, whole hole": 530.89, "r²SCAN, half a hole": 530.78, "LAK, whole hole": 530.84}, {"member": "cell 8, site 176, O 174 (In2Ga2)", "note": "Its form is shallow in r²SCAN, and may ionise in a larger cell.", "r²SCAN, whole hole": 532.19, "LAK, whole hole": 532.19}]}, {"quantity": "the mean energy of the most changed O within 4 Å at charge 0, in eV", "methods_and_checks": ["Plane-wave PAW DFT in VASP 6.6.1, with the potentials In_d, Ga_d_GW, Zn, O and H, at 450 eV, in a periodic amorphous cell of about 72 metal atoms, made self-consistent at the one k-point (¼, ¼, ¼). Each run begins with a rough one in PBEsol, which in a charged cell gives a BRMIX warning, as it starts from neutral atoms. Every run is a single point at a structure that r²SCAN relaxed in our DFT code, in a cell that a learned potential had quenched. A defect's structure is a minimum from a search about one site. It needn't be the lowest there, nor its charge the stable one. The cell has one defect for about 100 O, and a uniform background cancels any charge. Its O are matched to the perfect film's by the least movement, which also names any vacant site, and a distance from the defect is from the nearest of that site and its H. The O K edge is the absorption of X-rays by one O's 1s electron, in the dipole approximation, as the mean of three polarisations. The cell is made self-consistent, without spin, with a whole 1s electron or half of one taken from that O and from the cell, in the meta-GGA r²SCAN or LAK. With that density held, the empty levels are found at four special k-points. A line's energy is its level, plus the cost in total energy of the whole hole in the same functional, plus one constant for each method, which puts crystalline ZnO's highest peak at 537.6 eV, the median of seven published spectra, which span 1.1 eV. Lines are Gaussians, 1 eV wide at half height, and there are no vibrations or excitations of a second electron. Everything is for 528 to 548 eV. The edge is where the cross-section first reaches 0.25 Mb, the mean energy is weighted by it, and a peak is a maximum that stands out by 3% of the highest. An initial-state shift is the depth of r²SCAN's 1s level with no hole, less the mean in the perfect cell. For that, the levels of the half of the atoms that lie furthest from the defect are aligned with the perfect cell's. The O is the hydroxyl's, or at a vacancy the one within 4 Å whose level the vacancy changes most, up or down. It's compared with the O at the same site of the perfect film. A film's spectrum would be the mean over all its O. In, Ga and Zn count as bonded to O within 2.65, 2.35 and 2.5 Å, and to H within 2.45, 2.2 and 2.25, and H to O within 1.3. At three sites in r²SCAN with a whole hole, a 3×3×3 mesh in place of the four k-points changed the cross-section by 1% on average, and moved the edge and peaks by at most 0.1 eV, though a faint peak can come or go. No larger cell was tried, and no second code has repeated a spectrum. Six measured peaks of crystalline β-Ga₂O₃, In₂O₃ and Mg(OH)₂ were compared with our nearest ones. On the scale that we had fixed beforehand, from the highest peaks of ZnO and MgO, r²SCAN's with a whole hole were 1.0 eV off on average, or 30% of the peaks' spacing, which misses our bar of 15%. That matched different peaks of MgO, so after seeing the spectra we set the scale here on ZnO alone. On it the miss is 0.5 eV (15%) with a whole hole in either functional, which is no fresh test. Half a hole does as well on the oxides, but gives no separate first peak in the hydroxide. The heights weren't checked, and we found no measured spectrum of a film like these or of a defect."], "members": [{"note": "Its form is shallow in r²SCAN, and may ionise in a larger cell.", "r²SCAN, whole hole": 538.5, "r²SCAN, half a hole": 538.59, "LAK, whole hole": 538.46}, {"r²SCAN, whole hole": 538.32, "r²SCAN, half a hole": 538.58, "LAK, whole hole": 538.32}, {"r²SCAN, whole hole": 538.14, "r²SCAN, half a hole": 538.01, "LAK, whole hole": 538.11}, {"r²SCAN, whole hole": 539.17, "r²SCAN, half a hole": 539.35, "LAK, whole hole": 539.16}, {"note": "Its form is shallow in r²SCAN, and may ionise in a larger cell. Its form leaves a lasting rearrangement of the film.", "r²SCAN, whole hole": 537.98, "r²SCAN, half a hole": 537.75, "LAK, whole hole": 537.96}, {"r²SCAN, whole hole": 538.46, "r²SCAN, half a hole": 538.52, "LAK, whole hole": 538.42}, {"r²SCAN, half a hole": 539.13, "LAK, whole hole": 538.97}, {"member": "cell 3, site 103, O 152 (In2Ga)", "note": "Its form is shallow in r²SCAN, and may ionise in a larger cell.", "r²SCAN, whole hole": 538.55, "r²SCAN, half a hole": 538.71, "LAK, whole hole": 538.52}, {"r²SCAN, whole hole": 537.8, "r²SCAN, half a hole": 537.7}, {"member": "cell 3, site 142, O 168 (In2Ga2)", "r²SCAN, whole hole": 538.44, "r²SCAN, half a hole": 538.53, "LAK, whole hole": 538.42}, {"r²SCAN, half a hole": 538.31, "LAK, whole hole": 538.24}, {"r²SCAN, whole hole": 538.28, "r²SCAN, half a hole": 538.49, "LAK, whole hole": 538.27}, {"note": "Its form is shallow in r²SCAN, and may ionise in a larger cell. Its form relaxes to another structure in HSE06.", "r²SCAN, whole hole": 537.62, "r²SCAN, half a hole": 537.65, "LAK, whole hole": 537.62}, {"member": "cell 5, site 174, O 99 (InGa2)", "r²SCAN, whole hole": 538.55, "r²SCAN, half a hole": 538.84, "LAK, whole hole": 538.55}, {"note": "Its form is shallow in r²SCAN, and may ionise in a larger cell.", "r²SCAN, whole hole": 537.96, "r²SCAN, half a hole": 538.09, "LAK, whole hole": 537.94}, {"note": "Its form is shallow in r²SCAN, and may ionise in a larger cell.", "r²SCAN, whole hole": 538.15, "r²SCAN, half a hole": 538.32, "LAK, whole hole": 538.11}, {"member": "cell 5, site 89, O 135 (In3Ga)", "r²SCAN, whole hole": 538.17, "r²SCAN, half a hole": 538.32, "LAK, whole hole": 538.19}, {"member": "cell 6, site 129, O 72 (In4)", "note": "Its form is shallow in r²SCAN, and may ionise in a larger cell.", "r²SCAN, whole hole": 538.34, "LAK, whole hole": 538.35}, {"note": "Its form is shallow in r²SCAN, and may ionise in a larger cell.", "r²SCAN, whole hole": 538.48, "r²SCAN, half a hole": 538.57, "LAK, whole hole": 538.46}, {"r²SCAN, whole hole": 538.05, "r²SCAN, half a hole": 538.18, "LAK, whole hole": 538.05}, {"note": "Its form is shallow in r²SCAN, and may ionise in a larger cell. Its form relaxes to another structure in HSE06.", "r²SCAN, whole hole": 537.93, "r²SCAN, half a hole": 537.97}, {"member": "cell 7, site 156, O 126 (In4)", "note": "Its form is shallow in r²SCAN, and may ionise in a larger cell.", "r²SCAN, whole hole": 538.34, "r²SCAN, half a hole": 538.29, "LAK, whole hole": 538.36}, {"member": "cell 7, site 162, O 108 (In2Ga)", "note": "Its form is shallow in r²SCAN, and may ionise in a larger cell. Its form leaves a lasting rearrangement of the film.", "r²SCAN, whole hole": 538.33, "r²SCAN, half a hole": 538.38, "LAK, whole hole": 538.3}, {"r²SCAN, whole hole": 537.88, "LAK, whole hole": 537.84}, {"r²SCAN, whole hole": 538.33, "r²SCAN, half a hole": 538.33, "LAK, whole hole": 538.34}, {"r²SCAN, whole hole": 538.45, "r²SCAN, half a hole": 538.57, "LAK, whole hole": 538.43}, {"member": "cell 8, site 176, O 174 (In2Ga2)", "note": "Its form is shallow in r²SCAN, and may ionise in a larger cell.", "r²SCAN, whole hole": 538.74, "r²SCAN, half a hole": 539.0, "LAK, whole hole": 538.73}]}, {"quantity": "the change from the perfect film in the edge of the most changed O within 4 Å at charge 0, in eV", "methods_and_checks": ["Plane-wave PAW DFT in VASP 6.6.1, with the potentials In_d, Ga_d_GW, Zn, O and H, at 450 eV, in a periodic amorphous cell of about 72 metal atoms, made self-consistent at the one k-point (¼, ¼, ¼). Each run begins with a rough one in PBEsol, which in a charged cell gives a BRMIX warning, as it starts from neutral atoms. Every run is a single point at a structure that r²SCAN relaxed in our DFT code, in a cell that a learned potential had quenched. A defect's structure is a minimum from a search about one site. It needn't be the lowest there, nor its charge the stable one. The cell has one defect for about 100 O, and a uniform background cancels any charge. Its O are matched to the perfect film's by the least movement, which also names any vacant site, and a distance from the defect is from the nearest of that site and its H. The O K edge is the absorption of X-rays by one O's 1s electron, in the dipole approximation, as the mean of three polarisations. The cell is made self-consistent, without spin, with a whole 1s electron or half of one taken from that O and from the cell, in the meta-GGA r²SCAN or LAK. With that density held, the empty levels are found at four special k-points. A line's energy is its level, plus the cost in total energy of the whole hole in the same functional, plus one constant for each method, which puts crystalline ZnO's highest peak at 537.6 eV, the median of seven published spectra, which span 1.1 eV. Lines are Gaussians, 1 eV wide at half height, and there are no vibrations or excitations of a second electron. Everything is for 528 to 548 eV. The edge is where the cross-section first reaches 0.25 Mb, the mean energy is weighted by it, and a peak is a maximum that stands out by 3% of the highest. An initial-state shift is the depth of r²SCAN's 1s level with no hole, less the mean in the perfect cell. For that, the levels of the half of the atoms that lie furthest from the defect are aligned with the perfect cell's. The O is the hydroxyl's, or at a vacancy the one within 4 Å whose level the vacancy changes most, up or down. It's compared with the O at the same site of the perfect film. A film's spectrum would be the mean over all its O. In, Ga and Zn count as bonded to O within 2.65, 2.35 and 2.5 Å, and to H within 2.45, 2.2 and 2.25, and H to O within 1.3. At three sites in r²SCAN with a whole hole, a 3×3×3 mesh in place of the four k-points changed the cross-section by 1% on average, and moved the edge and peaks by at most 0.1 eV, though a faint peak can come or go. No larger cell was tried, and no second code has repeated a spectrum. Six measured peaks of crystalline β-Ga₂O₃, In₂O₃ and Mg(OH)₂ were compared with our nearest ones. On the scale that we had fixed beforehand, from the highest peaks of ZnO and MgO, r²SCAN's with a whole hole were 1.0 eV off on average, or 30% of the peaks' spacing, which misses our bar of 15%. That matched different peaks of MgO, so after seeing the spectra we set the scale here on ZnO alone. On it the miss is 0.5 eV (15%) with a whole hole in either functional, which is no fresh test. Half a hole does as well on the oxides, but gives no separate first peak in the hydroxide. The heights weren't checked, and we found no measured spectrum of a film like these or of a defect."], "members": [{"note": "Its form is shallow in r²SCAN, and may ionise in a larger cell.", "r²SCAN, whole hole": 0.03, "r²SCAN, half a hole": -0.08, "LAK, whole hole": 0.03}, {"r²SCAN, whole hole": 0.23, "LAK, whole hole": 0.24}, {"r²SCAN, whole hole": -0.25, "r²SCAN, half a hole": -0.31, "LAK, whole hole": -0.24}, {"r²SCAN, whole hole": -0.55, "r²SCAN, half a hole": -0.75, "LAK, whole hole": -0.54}, {"r²SCAN, whole hole": -0.35, "r²SCAN, half a hole": -0.61, "LAK, whole hole": -0.35}, {"note": "Its form is shallow in r²SCAN, and may ionise in a larger cell. Its form leaves a lasting rearrangement of the film.", "r²SCAN, whole hole": -0.88, "r²SCAN, half a hole": -1.16, "LAK, whole hole": -0.92}, {"r²SCAN, whole hole": 0.4, "r²SCAN, half a hole": 0.12, "LAK, whole hole": 0.42}, {"r²SCAN, half a hole": -0.38, "LAK, whole hole": -0.4}, {"member": "cell 3, site 103, O 152 (In2Ga)", "note": "Its form is shallow in r²SCAN, and may ionise in a larger cell.", "r²SCAN, whole hole": -0.27, "r²SCAN, half a hole": -0.31, "LAK, whole hole": -0.25}, {"r²SCAN, whole hole": -0.53, "r²SCAN, half a hole": -0.63, "LAK, whole hole": -0.54}, {"member": "cell 3, site 142, O 168 (In2Ga2)", "r²SCAN, whole hole": -0.62, "r²SCAN, half a hole": -0.85, "LAK, whole hole": -0.66}, {"r²SCAN, half a hole": -0.43, "LAK, whole hole": -0.53}, {"r²SCAN, whole hole": -0.72, "r²SCAN, half a hole": -0.69, "LAK, whole hole": -0.65}, {"note": "Its form is shallow in r²SCAN, and may ionise in a larger cell. Its form relaxes to another structure in HSE06.", "r²SCAN, whole hole": -0.09, "r²SCAN, half a hole": -0.2, "LAK, whole hole": -0.09}, {"member": "cell 5, site 174, O 99 (InGa2)", "r²SCAN, whole hole": -0.29, "r²SCAN, half a hole": -0.32, "LAK, whole hole": -0.27}, {"note": "Its form is shallow in r²SCAN, and may ionise in a larger cell.", "r²SCAN, whole hole": -0.43, "r²SCAN, half a hole": -0.64, "LAK, whole hole": -0.45}, {"note": "Its form is shallow in r²SCAN, and may ionise in a larger cell.", "r²SCAN, whole hole": -0.3, "r²SCAN, half a hole": -0.29, "LAK, whole hole": -0.33}, {"member": "cell 5, site 89, O 135 (In3Ga)", "r²SCAN, whole hole": -0.65, "r²SCAN, half a hole": -0.87, "LAK, whole hole": -0.67}, {"member": "cell 6, site 129, O 72 (In4)", "note": "Its form is shallow in r²SCAN, and may ionise in a larger cell.", "r²SCAN, whole hole": -0.34, "r²SCAN, half a hole": -0.46, "LAK, whole hole": -0.38}, {"note": "Its form is shallow in r²SCAN, and may ionise in a larger cell.", "r²SCAN, whole hole": -0.43, "r²SCAN, half a hole": -0.64, "LAK, whole hole": -0.46}, {"r²SCAN, whole hole": -0.21, "r²SCAN, half a hole": -0.35}, {"note": "Its form is shallow in r²SCAN, and may ionise in a larger cell. Its form relaxes to another structure in HSE06.", "r²SCAN, whole hole": 0.65, "r²SCAN, half a hole": 0.55, "LAK, whole hole": 0.64}, {"member": "cell 7, site 156, O 126 (In4)", "note": "Its form is shallow in r²SCAN, and may ionise in a larger cell.", "r²SCAN, whole hole": -0.67, "r²SCAN, half a hole": -0.87, "LAK, whole hole": -0.73}, {"member": "cell 7, site 162, O 108 (In2Ga)", "note": "Its form is shallow in r²SCAN, and may ionise in a larger cell. Its form leaves a lasting rearrangement of the film.", "r²SCAN, whole hole": 0.01, "r²SCAN, half a hole": -0.03, "LAK, whole hole": -0.04}, {"r²SCAN, whole hole": -0.38, "r²SCAN, half a hole": -0.44}, {"LAK, whole hole": -0.2}, {"r²SCAN, whole hole": -0.62, "r²SCAN, half a hole": -0.62, "LAK, whole hole": -0.64}, {"member": "cell 8, site 176, O 174 (In2Ga2)", "note": "Its form is shallow in r²SCAN, and may ionise in a larger cell.", "r²SCAN, half a hole": -0.65}]}, {"quantity": "the change from the perfect film in the mean energy of the most changed O within 4 Å at charge 0, in eV", "methods_and_checks": ["Plane-wave PAW DFT in VASP 6.6.1, with the potentials In_d, Ga_d_GW, Zn, O and H, at 450 eV, in a periodic amorphous cell of about 72 metal atoms, made self-consistent at the one k-point (¼, ¼, ¼). Each run begins with a rough one in PBEsol, which in a charged cell gives a BRMIX warning, as it starts from neutral atoms. Every run is a single point at a structure that r²SCAN relaxed in our DFT code, in a cell that a learned potential had quenched. A defect's structure is a minimum from a search about one site. It needn't be the lowest there, nor its charge the stable one. The cell has one defect for about 100 O, and a uniform background cancels any charge. Its O are matched to the perfect film's by the least movement, which also names any vacant site, and a distance from the defect is from the nearest of that site and its H. The O K edge is the absorption of X-rays by one O's 1s electron, in the dipole approximation, as the mean of three polarisations. The cell is made self-consistent, without spin, with a whole 1s electron or half of one taken from that O and from the cell, in the meta-GGA r²SCAN or LAK. With that density held, the empty levels are found at four special k-points. A line's energy is its level, plus the cost in total energy of the whole hole in the same functional, plus one constant for each method, which puts crystalline ZnO's highest peak at 537.6 eV, the median of seven published spectra, which span 1.1 eV. Lines are Gaussians, 1 eV wide at half height, and there are no vibrations or excitations of a second electron. Everything is for 528 to 548 eV. The edge is where the cross-section first reaches 0.25 Mb, the mean energy is weighted by it, and a peak is a maximum that stands out by 3% of the highest. An initial-state shift is the depth of r²SCAN's 1s level with no hole, less the mean in the perfect cell. For that, the levels of the half of the atoms that lie furthest from the defect are aligned with the perfect cell's. The O is the hydroxyl's, or at a vacancy the one within 4 Å whose level the vacancy changes most, up or down. It's compared with the O at the same site of the perfect film. A film's spectrum would be the mean over all its O. In, Ga and Zn count as bonded to O within 2.65, 2.35 and 2.5 Å, and to H within 2.45, 2.2 and 2.25, and H to O within 1.3. At three sites in r²SCAN with a whole hole, a 3×3×3 mesh in place of the four k-points changed the cross-section by 1% on average, and moved the edge and peaks by at most 0.1 eV, though a faint peak can come or go. No larger cell was tried, and no second code has repeated a spectrum. Six measured peaks of crystalline β-Ga₂O₃, In₂O₃ and Mg(OH)₂ were compared with our nearest ones. On the scale that we had fixed beforehand, from the highest peaks of ZnO and MgO, r²SCAN's with a whole hole were 1.0 eV off on average, or 30% of the peaks' spacing, which misses our bar of 15%. That matched different peaks of MgO, so after seeing the spectra we set the scale here on ZnO alone. On it the miss is 0.5 eV (15%) with a whole hole in either functional, which is no fresh test. Half a hole does as well on the oxides, but gives no separate first peak in the hydroxide. The heights weren't checked, and we found no measured spectrum of a film like these or of a defect."], "members": [{"note": "Its form is shallow in r²SCAN, and may ionise in a larger cell.", "r²SCAN, whole hole": 0.06, "r²SCAN, half a hole": -0.04, "LAK, whole hole": 0.05}, {"r²SCAN, whole hole": 0.04, "r²SCAN, half a hole": 0.04, "LAK, whole hole": 0.05}, {"r²SCAN, whole hole": 0.34}, {"r²SCAN, whole hole": -0.16, "r²SCAN, half a hole": -0.32}, {"r²SCAN, whole hole": -0.05, "LAK, whole hole": -0.04}, {"note": "Its form is shallow in r²SCAN, and may ionise in a larger cell. Its form leaves a lasting rearrangement of the film.", "r²SCAN, half a hole": -0.07, "LAK, whole hole": 0.14}, {"r²SCAN, whole hole": -0.05, "r²SCAN, half a hole": -0.04, "LAK, whole hole": -0.04}, {"r²SCAN, whole hole": -0.33, "r²SCAN, half a hole": -0.43, "LAK, whole hole": -0.33}, {"member": "cell 3, site 103, O 152 (In2Ga)", "note": "Its form is shallow in r²SCAN, and may ionise in a larger cell.", "r²SCAN, whole hole": 0.2, "r²SCAN, half a hole": 0.07, "LAK, whole hole": 0.18}, {"r²SCAN, whole hole": -0.27, "r²SCAN, half a hole": -0.43, "LAK, whole hole": -0.26}, {"member": "cell 3, site 142, O 168 (In2Ga2)", "r²SCAN, whole hole": 0.03, "LAK, whole hole": 0.02}, {"r²SCAN, whole hole": 0.08, "r²SCAN, half a hole": 0.1, "LAK, whole hole": 0.08}, {"r²SCAN, whole hole": 0.03, "r²SCAN, half a hole": -0.09, "LAK, whole hole": 0.02}, {"note": "Its form is shallow in r²SCAN, and may ionise in a larger cell. Its form relaxes to another structure in HSE06.", "r²SCAN, whole hole": -0.08, "r²SCAN, half a hole": -0.13, "LAK, whole hole": -0.07}, {"member": "cell 5, site 174, O 99 (InGa2)", "r²SCAN, whole hole": 0.06, "r²SCAN, half a hole": 0.0, "LAK, whole hole": 0.06}, {"note": "Its form is shallow in r²SCAN, and may ionise in a larger cell.", "r²SCAN, whole hole": -0.08, "r²SCAN, half a hole": -0.16, "LAK, whole hole": -0.07}, {"note": "Its form is shallow in r²SCAN, and may ionise in a larger cell.", "r²SCAN, whole hole": -0.46, "r²SCAN, half a hole": -0.45, "LAK, whole hole": -0.45}, {"member": "cell 5, site 89, O 135 (In3Ga)", "r²SCAN, whole hole": -0.05, "r²SCAN, half a hole": -0.17, "LAK, whole hole": -0.04}, {"member": "cell 6, site 129, O 72 (In4)", "note": "Its form is shallow in r²SCAN, and may ionise in a larger cell.", "r²SCAN, whole hole": 0.01, "r²SCAN, half a hole": -0.13, "LAK, whole hole": 0.01}, {"note": "Its form is shallow in r²SCAN, and may ionise in a larger cell.", "r²SCAN, half a hole": -0.32, "LAK, whole hole": -0.17}, {"r²SCAN, whole hole": -0.2, "r²SCAN, half a hole": -0.29}, {"note": "Its form is shallow in r²SCAN, and may ionise in a larger cell. Its form relaxes to another structure in HSE06.", "r²SCAN, whole hole": -0.16, "r²SCAN, half a hole": -0.17, "LAK, whole hole": -0.14}, {"member": "cell 7, site 156, O 126 (In4)", "note": "Its form is shallow in r²SCAN, and may ionise in a larger cell.", "r²SCAN, whole hole": -0.11, "r²SCAN, half a hole": -0.3, "LAK, whole hole": -0.12}, {"member": "cell 7, site 162, O 108 (In2Ga)", "note": "Its form is shallow in r²SCAN, and may ionise in a larger cell. Its form leaves a lasting rearrangement of the film.", "r²SCAN, whole hole": 0.0, "r²SCAN, half a hole": -0.18, "LAK, whole hole": -0.03}, {"r²SCAN, whole hole": -0.14, "r²SCAN, half a hole": -0.29}, {"r²SCAN, whole hole": 0.07, "r²SCAN, half a hole": -0.07, "LAK, whole hole": 0.05}, {"r²SCAN, whole hole": -0.04, "LAK, whole hole": -0.05}, {"member": "cell 8, site 176, O 174 (In2Ga2)", "note": "Its form is shallow in r²SCAN, and may ionise in a larger cell.", "r²SCAN, whole hole": -0.12, "r²SCAN, half a hole": -0.26, "LAK, whole hole": -0.12}]}, {"quantity": "the edge of the most changed O within 4 Å at charge +2, in eV", "methods_and_checks": ["Plane-wave PAW DFT in VASP 6.6.1, with the potentials In_d, Ga_d_GW, Zn, O and H, at 450 eV, in a periodic amorphous cell of about 72 metal atoms, made self-consistent at the one k-point (¼, ¼, ¼). Each run begins with a rough one in PBEsol, which in a charged cell gives a BRMIX warning, as it starts from neutral atoms. Every run is a single point at a structure that r²SCAN relaxed in our DFT code, in a cell that a learned potential had quenched. A defect's structure is a minimum from a search about one site. It needn't be the lowest there, nor its charge the stable one. The cell has one defect for about 100 O, and a uniform background cancels any charge. Its O are matched to the perfect film's by the least movement, which also names any vacant site, and a distance from the defect is from the nearest of that site and its H. The O K edge is the absorption of X-rays by one O's 1s electron, in the dipole approximation, as the mean of three polarisations. The cell is made self-consistent, without spin, with a whole 1s electron or half of one taken from that O and from the cell, in the meta-GGA r²SCAN or LAK. With that density held, the empty levels are found at four special k-points. A line's energy is its level, plus the cost in total energy of the whole hole in the same functional, plus one constant for each method, which puts crystalline ZnO's highest peak at 537.6 eV, the median of seven published spectra, which span 1.1 eV. Lines are Gaussians, 1 eV wide at half height, and there are no vibrations or excitations of a second electron. Everything is for 528 to 548 eV. The edge is where the cross-section first reaches 0.25 Mb, the mean energy is weighted by it, and a peak is a maximum that stands out by 3% of the highest. An initial-state shift is the depth of r²SCAN's 1s level with no hole, less the mean in the perfect cell. For that, the levels of the half of the atoms that lie furthest from the defect are aligned with the perfect cell's. The O is the hydroxyl's, or at a vacancy the one within 4 Å whose level the vacancy changes most, up or down. It's compared with the O at the same site of the perfect film. A film's spectrum would be the mean over all its O. The initial-state shifts aren't corrected for the charged defect's periodic images or background. In, Ga and Zn count as bonded to O within 2.65, 2.35 and 2.5 Å, and to H within 2.45, 2.2 and 2.25, and H to O within 1.3. At three sites in r²SCAN with a whole hole, a 3×3×3 mesh in place of the four k-points changed the cross-section by 1% on average, and moved the edge and peaks by at most 0.1 eV, though a faint peak can come or go. No larger cell was tried, and no second code has repeated a spectrum. Six measured peaks of crystalline β-Ga₂O₃, In₂O₃ and Mg(OH)₂ were compared with our nearest ones. On the scale that we had fixed beforehand, from the highest peaks of ZnO and MgO, r²SCAN's with a whole hole were 1.0 eV off on average, or 30% of the peaks' spacing, which misses our bar of 15%. That matched different peaks of MgO, so after seeing the spectra we set the scale here on ZnO alone. On it the miss is 0.5 eV (15%) with a whole hole in either functional, which is no fresh test. Half a hole does as well on the oxides, but gives no separate first peak in the hydroxide. The heights weren't checked, and we found no measured spectrum of a film like these or of a defect."], "members": [{"member": "cell 1, site 102, O 156 (In3Ga)", "note": "Its form leaves a lasting rearrangement of the film.", "r²SCAN, whole hole": 532.1, "r²SCAN, half a hole": 531.99, "LAK, whole hole": 532.04}, {"note": "Its form leaves a lasting rearrangement of the film.", "r²SCAN, whole hole": 531.86, "r²SCAN, half a hole": 531.62}, {"r²SCAN, whole hole": 531.59, "r²SCAN, half a hole": 531.44}, {"member": "cell 1, site 98, O 177 (In2Ga)", "r²SCAN, whole hole": 531.73, "LAK, whole hole": 531.66}, {"note": "Its form leaves a lasting rearrangement of the film.", "r²SCAN, whole hole": 531.95, "LAK, whole hole": 531.95}, {"note": "Its form leaves a lasting rearrangement of the film.", "r²SCAN, whole hole": 531.91, "r²SCAN, half a hole": 531.74}, {"note": "Its form leaves a lasting rearrangement of the film.", "r²SCAN, whole hole": 531.92, "r²SCAN, half a hole": 531.78, "LAK, whole hole": 531.86}, {"member": "cell 2, site 76, O 121 (In4)", "r²SCAN, whole hole": 531.41, "LAK, whole hole": 531.32}, {"member": "cell 3, site 103, O 81 (In4)", "note": "Its form lies over another that a wider search found at its site.", "r²SCAN, whole hole": 531.07, "r²SCAN, half a hole": 530.89, "LAK, whole hole": 530.98}, {"r²SCAN, whole hole": 530.75, "r²SCAN, half a hole": 530.66}, {"member": "cell 3, site 142, O 168 (InGa2)", "note": "Its form lies over another that a wider search found at its site.", "r²SCAN, whole hole": 532.07, "r²SCAN, half a hole": 532.06, "LAK, whole hole": 532.01}, {"member": "cell 3, site 142, from a later search, O 113 (In4)", "LAK, whole hole": 531.67}, {"note": "Its form lies over another that a wider search found at its site.", "r²SCAN, whole hole": 531.44, "r²SCAN, half a hole": 531.34, "LAK, whole hole": 531.36}, {"r²SCAN, whole hole": 531.94, "r²SCAN, half a hole": 531.76, "LAK, whole hole": 531.87}, {"note": "Its form leaves a lasting rearrangement of the film.", "r²SCAN, whole hole": 531.74, "LAK, whole hole": 531.66}, {"member": "cell 4, site 145, O 123 (In2Ga)", "note": "Its form leaves a lasting rearrangement of the film. Its form lies over another that a wider search found at its site.", "r²SCAN, whole hole": 531.95, "r²SCAN, half a hole": 531.86, "LAK, whole hole": 531.85}, {"r²SCAN, whole hole": 531.13, "r²SCAN, half a hole": 530.97}, {"note": "Its form leaves a lasting rearrangement of the film.", "r²SCAN, whole hole": 532.43, "r²SCAN, half a hole": 532.28, "LAK, whole hole": 532.39}, {"member": "cell 5, site 174, O 96 (In2Ga2)", "r²SCAN, whole hole": 532.6, "r²SCAN, half a hole": 532.52, "LAK, whole hole": 532.54}, {"r²SCAN, whole hole": 532.04, "r²SCAN, half a hole": 531.98, "LAK, whole hole": 531.94}, {"member": "cell 5, site 78, O 145 (In2Ga2)", "r²SCAN, whole hole": 532.1, "r²SCAN, half a hole": 531.97, "LAK, whole hole": 532.06}, {"member": "cell 5, site 89, O 111 (In4)", "note": "Its form relaxes to another structure in HSE06.", "r²SCAN, half a hole": 531.35, "LAK, whole hole": 531.36}, {"member": "cell 6, site 129, O 80 (In3Ga)", "r²SCAN, whole hole": 531.81, "r²SCAN, half a hole": 531.73}, {"note": "Its form leaves a lasting rearrangement of the film."}, {"r²SCAN, half a hole": 530.91, "LAK, whole hole": 531.05}, {"note": "Its form lies over another that a wider search found at its site. Its form relaxes to another structure in HSE06."}, {"note": "Its form leaves a lasting rearrangement of the film.", "r²SCAN, half a hole": 531.65, "LAK, whole hole": 531.77}, {"member": "cell 7, site 156, O 133 (In3)", "note": "Its form leaves a lasting rearrangement of the film.", "r²SCAN, whole hole": 530.76, "r²SCAN, half a hole": 530.55, "LAK, whole hole": 530.68}, {"member": "cell 7, site 162, O 178 (In3)", "note": "Its form lies over another that a wider search found at its site.", "r²SCAN, whole hole": 531.16, "r²SCAN, half a hole": 531.16, "LAK, whole hole": 531.08}, {"member": "cell 7, site 162, from a later search, O 178 (In3)", "note": "Its form leaves a lasting rearrangement of the film.", "r²SCAN, half a hole": 530.93, "LAK, whole hole": 530.95}, {"note": "Its form leaves a lasting rearrangement of the film. Its form lies over another that a wider search found at its site.", "r²SCAN, half a hole": 531.32, "LAK, whole hole": 531.44}, {"note": "Its form lies over another that a wider search found at its site."}, {"note": "Its form leaves a lasting rearrangement of the film.", "r²SCAN, whole hole": 531.05, "r²SCAN, half a hole": 530.84, "LAK, whole hole": 530.99}, {"member": "cell 8, site 176, O 141 (In2Ga)", "r²SCAN, whole hole": 531.92, "LAK, whole hole": 531.87}, {"member": "cell 8, site 91, O 74 (In2Ga2)", "r²SCAN, whole hole": 532.42, "r²SCAN, half a hole": 532.36, "LAK, whole hole": 532.33}]}, {"quantity": "the mean energy of the most changed O within 4 Å at charge +2, in eV", "methods_and_checks": ["Plane-wave PAW DFT in VASP 6.6.1, with the potentials In_d, Ga_d_GW, Zn, O and H, at 450 eV, in a periodic amorphous cell of about 72 metal atoms, made self-consistent at the one k-point (¼, ¼, ¼). Each run begins with a rough one in PBEsol, which in a charged cell gives a BRMIX warning, as it starts from neutral atoms. Every run is a single point at a structure that r²SCAN relaxed in our DFT code, in a cell that a learned potential had quenched. A defect's structure is a minimum from a search about one site. It needn't be the lowest there, nor its charge the stable one. The cell has one defect for about 100 O, and a uniform background cancels any charge. Its O are matched to the perfect film's by the least movement, which also names any vacant site, and a distance from the defect is from the nearest of that site and its H. The O K edge is the absorption of X-rays by one O's 1s electron, in the dipole approximation, as the mean of three polarisations. The cell is made self-consistent, without spin, with a whole 1s electron or half of one taken from that O and from the cell, in the meta-GGA r²SCAN or LAK. With that density held, the empty levels are found at four special k-points. A line's energy is its level, plus the cost in total energy of the whole hole in the same functional, plus one constant for each method, which puts crystalline ZnO's highest peak at 537.6 eV, the median of seven published spectra, which span 1.1 eV. Lines are Gaussians, 1 eV wide at half height, and there are no vibrations or excitations of a second electron. Everything is for 528 to 548 eV. The edge is where the cross-section first reaches 0.25 Mb, the mean energy is weighted by it, and a peak is a maximum that stands out by 3% of the highest. An initial-state shift is the depth of r²SCAN's 1s level with no hole, less the mean in the perfect cell. For that, the levels of the half of the atoms that lie furthest from the defect are aligned with the perfect cell's. The O is the hydroxyl's, or at a vacancy the one within 4 Å whose level the vacancy changes most, up or down. It's compared with the O at the same site of the perfect film. A film's spectrum would be the mean over all its O. The initial-state shifts aren't corrected for the charged defect's periodic images or background. In, Ga and Zn count as bonded to O within 2.65, 2.35 and 2.5 Å, and to H within 2.45, 2.2 and 2.25, and H to O within 1.3. At three sites in r²SCAN with a whole hole, a 3×3×3 mesh in place of the four k-points changed the cross-section by 1% on average, and moved the edge and peaks by at most 0.1 eV, though a faint peak can come or go. No larger cell was tried, and no second code has repeated a spectrum. Six measured peaks of crystalline β-Ga₂O₃, In₂O₃ and Mg(OH)₂ were compared with our nearest ones. On the scale that we had fixed beforehand, from the highest peaks of ZnO and MgO, r²SCAN's with a whole hole were 1.0 eV off on average, or 30% of the peaks' spacing, which misses our bar of 15%. That matched different peaks of MgO, so after seeing the spectra we set the scale here on ZnO alone. On it the miss is 0.5 eV (15%) with a whole hole in either functional, which is no fresh test. Half a hole does as well on the oxides, but gives no separate first peak in the hydroxide. The heights weren't checked, and we found no measured spectrum of a film like these or of a defect."], "members": [{"member": "cell 1, site 102, O 156 (In3Ga)", "note": "Its form leaves a lasting rearrangement of the film.", "r²SCAN, whole hole": 538.12, "r²SCAN, half a hole": 538.29, "LAK, whole hole": 538.11}, {"note": "Its form leaves a lasting rearrangement of the film.", "r²SCAN, whole hole": 538.54, "r²SCAN, half a hole": 538.83, "LAK, whole hole": 538.53}, {"r²SCAN, whole hole": 538.33, "r²SCAN, half a hole": 538.4, "LAK, whole hole": 538.32}, {"member": "cell 1, site 98, O 177 (In2Ga)", "r²SCAN, whole hole": 538.29, "r²SCAN, half a hole": 538.42, "LAK, whole hole": 538.27}, {"note": "Its form leaves a lasting rearrangement of the film.", "r²SCAN, whole hole": 538.48, "r²SCAN, half a hole": 538.74, "LAK, whole hole": 538.51}, {"note": "Its form leaves a lasting rearrangement of the film.", "r²SCAN, whole hole": 538.35, "r²SCAN, half a hole": 538.59, "LAK, whole hole": 538.32}, {"note": "Its form leaves a lasting rearrangement of the film.", "r²SCAN, half a hole": 538.48, "LAK, whole hole": 538.19}, {"member": "cell 2, site 76, O 121 (In4)", "r²SCAN, whole hole": 538.24, "r²SCAN, half a hole": 538.3, "LAK, whole hole": 538.22}, {"member": "cell 3, site 103, O 81 (In4)", "note": "Its form lies over another that a wider search found at its site.", "r²SCAN, whole hole": 538.29, "LAK, whole hole": 538.27}, {"r²SCAN, whole hole": 537.72, "r²SCAN, half a hole": 537.73, "LAK, whole hole": 537.69}, {"member": "cell 3, site 142, O 168 (InGa2)", "note": "Its form lies over another that a wider search found at its site.", "r²SCAN, whole hole": 538.49, "r²SCAN, half a hole": 538.81, "LAK, whole hole": 538.46}, {"member": "cell 3, site 142, from a later search, O 113 (In4)", "r²SCAN, whole hole": 538.08, "LAK, whole hole": 538.09}, {"note": "Its form lies over another that a wider search found at its site.", "r²SCAN, whole hole": 538.38, "r²SCAN, half a hole": 538.64, "LAK, whole hole": 538.34}, {"r²SCAN, whole hole": 538.17, "r²SCAN, half a hole": 538.36, "LAK, whole hole": 538.12}, {"note": "Its form leaves a lasting rearrangement of the film.", "r²SCAN, whole hole": 538.32, "r²SCAN, half a hole": 538.53, "LAK, whole hole": 538.27}, {"member": "cell 4, site 145, O 123 (In2Ga)", "note": "Its form leaves a lasting rearrangement of the film. Its form lies over another that a wider search found at its site.", "r²SCAN, whole hole": 538.54, "r²SCAN, half a hole": 538.78, "LAK, whole hole": 538.48}, {"r²SCAN, whole hole": 538.77, "r²SCAN, half a hole": 538.8, "LAK, whole hole": 538.74}, {"note": "Its form leaves a lasting rearrangement of the film.", "r²SCAN, whole hole": 538.49, "r²SCAN, half a hole": 538.79, "LAK, whole hole": 538.48}, {"member": "cell 5, site 174, O 96 (In2Ga2)", "r²SCAN, whole hole": 538.31, "r²SCAN, half a hole": 538.61, "LAK, whole hole": 538.29}, {"r²SCAN, whole hole": 538.76, "r²SCAN, half a hole": 538.99, "LAK, whole hole": 538.75}, {"member": "cell 5, site 78, O 145 (In2Ga2)", "r²SCAN, whole hole": 538.34, "r²SCAN, half a hole": 538.57, "LAK, whole hole": 538.32}, {"member": "cell 5, site 89, O 111 (In4)", "note": "Its form relaxes to another structure in HSE06.", "r²SCAN, whole hole": 538.12, "r²SCAN, half a hole": 538.18, "LAK, whole hole": 538.1}, {"member": "cell 6, site 129, O 80 (In3Ga)", "r²SCAN, whole hole": 538.16, "r²SCAN, half a hole": 538.29, "LAK, whole hole": 538.14}, {"note": "Its form leaves a lasting rearrangement of the film."}, {"r²SCAN, whole hole": 537.99, "r²SCAN, half a hole": 538.1, "LAK, whole hole": 537.96}, {"note": "Its form lies over another that a wider search found at its site. Its form relaxes to another structure in HSE06."}, {"note": "Its form leaves a lasting rearrangement of the film.", "r²SCAN, whole hole": 537.86, "r²SCAN, half a hole": 537.96, "LAK, whole hole": 537.81}, {"member": "cell 7, site 156, O 133 (In3)", "note": "Its form leaves a lasting rearrangement of the film.", "r²SCAN, whole hole": 537.95, "r²SCAN, half a hole": 538.05}, {"member": "cell 7, site 162, O 178 (In3)", "note": "Its form lies over another that a wider search found at its site.", "r²SCAN, whole hole": 538.43, "r²SCAN, half a hole": 538.56, "LAK, whole hole": 538.42}, {"member": "cell 7, site 162, from a later search, O 178 (In3)", "note": "Its form leaves a lasting rearrangement of the film.", "r²SCAN, whole hole": 538.39, "r²SCAN, half a hole": 538.5, "LAK, whole hole": 538.37}, {"note": "Its form leaves a lasting rearrangement of the film. Its form lies over another that a wider search found at its site.", "r²SCAN, whole hole": 537.92, "r²SCAN, half a hole": 537.88, "LAK, whole hole": 537.86}, {"note": "Its form lies over another that a wider search found at its site."}, {"note": "Its form leaves a lasting rearrangement of the film.", "r²SCAN, whole hole": 538.28, "r²SCAN, half a hole": 538.32, "LAK, whole hole": 538.25}, {"member": "cell 8, site 176, O 141 (In2Ga)", "r²SCAN, whole hole": 538.76, "LAK, whole hole": 538.74}, {"member": "cell 8, site 91, O 74 (In2Ga2)", "r²SCAN, whole hole": 538.69, "r²SCAN, half a hole": 538.98, "LAK, whole hole": 538.69}]}, {"quantity": "the change from the perfect film in the edge of the most changed O within 4 Å at charge +2, in eV", "methods_and_checks": ["Plane-wave PAW DFT in VASP 6.6.1, with the potentials In_d, Ga_d_GW, Zn, O and H, at 450 eV, in a periodic amorphous cell of about 72 metal atoms, made self-consistent at the one k-point (¼, ¼, ¼). Each run begins with a rough one in PBEsol, which in a charged cell gives a BRMIX warning, as it starts from neutral atoms. Every run is a single point at a structure that r²SCAN relaxed in our DFT code, in a cell that a learned potential had quenched. A defect's structure is a minimum from a search about one site. It needn't be the lowest there, nor its charge the stable one. The cell has one defect for about 100 O, and a uniform background cancels any charge. Its O are matched to the perfect film's by the least movement, which also names any vacant site, and a distance from the defect is from the nearest of that site and its H. The O K edge is the absorption of X-rays by one O's 1s electron, in the dipole approximation, as the mean of three polarisations. The cell is made self-consistent, without spin, with a whole 1s electron or half of one taken from that O and from the cell, in the meta-GGA r²SCAN or LAK. With that density held, the empty levels are found at four special k-points. A line's energy is its level, plus the cost in total energy of the whole hole in the same functional, plus one constant for each method, which puts crystalline ZnO's highest peak at 537.6 eV, the median of seven published spectra, which span 1.1 eV. Lines are Gaussians, 1 eV wide at half height, and there are no vibrations or excitations of a second electron. Everything is for 528 to 548 eV. The edge is where the cross-section first reaches 0.25 Mb, the mean energy is weighted by it, and a peak is a maximum that stands out by 3% of the highest. An initial-state shift is the depth of r²SCAN's 1s level with no hole, less the mean in the perfect cell. For that, the levels of the half of the atoms that lie furthest from the defect are aligned with the perfect cell's. The O is the hydroxyl's, or at a vacancy the one within 4 Å whose level the vacancy changes most, up or down. It's compared with the O at the same site of the perfect film. A film's spectrum would be the mean over all its O. The initial-state shifts aren't corrected for the charged defect's periodic images or background. In, Ga and Zn count as bonded to O within 2.65, 2.35 and 2.5 Å, and to H within 2.45, 2.2 and 2.25, and H to O within 1.3. At three sites in r²SCAN with a whole hole, a 3×3×3 mesh in place of the four k-points changed the cross-section by 1% on average, and moved the edge and peaks by at most 0.1 eV, though a faint peak can come or go. No larger cell was tried, and no second code has repeated a spectrum. Six measured peaks of crystalline β-Ga₂O₃, In₂O₃ and Mg(OH)₂ were compared with our nearest ones. On the scale that we had fixed beforehand, from the highest peaks of ZnO and MgO, r²SCAN's with a whole hole were 1.0 eV off on average, or 30% of the peaks' spacing, which misses our bar of 15%. That matched different peaks of MgO, so after seeing the spectra we set the scale here on ZnO alone. On it the miss is 0.5 eV (15%) with a whole hole in either functional, which is no fresh test. Half a hole does as well on the oxides, but gives no separate first peak in the hydroxide. The heights weren't checked, and we found no measured spectrum of a film like these or of a defect."], "members": [{"member": "cell 1, site 102, O 156 (In3Ga)", "note": "Its form leaves a lasting rearrangement of the film.", "r²SCAN, whole hole": 0.11, "r²SCAN, half a hole": 0.12, "LAK, whole hole": 0.08}, {"note": "Its form leaves a lasting rearrangement of the film.", "r²SCAN, whole hole": -0.09, "r²SCAN, half a hole": -0.17, "LAK, whole hole": -0.14}, {"r²SCAN, whole hole": 0.14, "LAK, whole hole": 0.08}, {"member": "cell 1, site 98, O 177 (In2Ga)", "r²SCAN, whole hole": 0.13, "r²SCAN, half a hole": 0.06, "LAK, whole hole": 0.09}, {"note": "Its form leaves a lasting rearrangement of the film.", "r²SCAN, whole hole": -0.25, "r²SCAN, half a hole": -0.24, "LAK, whole hole": -0.24}, {"note": "Its form leaves a lasting rearrangement of the film.", "r²SCAN, whole hole": -0.35, "r²SCAN, half a hole": -0.33}, {"note": "Its form leaves a lasting rearrangement of the film.", "r²SCAN, whole hole": -0.17, "r²SCAN, half a hole": -0.32, "LAK, whole hole": -0.18}, {"member": "cell 2, site 76, O 121 (In4)", "r²SCAN, whole hole": -0.03, "r²SCAN, half a hole": -0.02, "LAK, whole hole": -0.06}, {"member": "cell 3, site 103, O 81 (In4)", "note": "Its form lies over another that a wider search found at its site.", "r²SCAN, half a hole": -0.23, "LAK, whole hole": -0.31}, {"r²SCAN, whole hole": -0.65, "r²SCAN, half a hole": -0.54, "LAK, whole hole": -0.78}, {"member": "cell 3, site 142, O 168 (InGa2)", "note": "Its form lies over another that a wider search found at its site.", "r²SCAN, whole hole": 0.13, "r²SCAN, half a hole": 0.21, "LAK, whole hole": 0.1}, {"member": "cell 3, site 142, from a later search, O 113 (In4)", "r²SCAN, whole hole": -0.02, "r²SCAN, half a hole": -0.08, "LAK, whole hole": -0.07}, {"note": "Its form lies over another that a wider search found at its site.", "r²SCAN, whole hole": -0.23}, {"r²SCAN, half a hole": 0.3, "LAK, whole hole": 0.34}, {"note": "Its form leaves a lasting rearrangement of the film.", "r²SCAN, whole hole": 0.09, "r²SCAN, half a hole": 0.02, "LAK, whole hole": 0.05}, {"member": "cell 4, site 145, O 123 (In2Ga)", "note": "Its form leaves a lasting rearrangement of the film. Its form lies over another that a wider search found at its site.", "r²SCAN, whole hole": -0.23, "r²SCAN, half a hole": -0.31, "LAK, whole hole": -0.26}, {"r²SCAN, whole hole": 0.13, "r²SCAN, half a hole": 0.07, "LAK, whole hole": 0.07}, {"note": "Its form leaves a lasting rearrangement of the film.", "r²SCAN, whole hole": 0.26, "r²SCAN, half a hole": 0.2, "LAK, whole hole": 0.31}, {"member": "cell 5, site 174, O 96 (In2Ga2)", "r²SCAN, whole hole": 0.27}, {"r²SCAN, whole hole": -0.08}, {"member": "cell 5, site 78, O 145 (In2Ga2)", "r²SCAN, whole hole": 0.02, "r²SCAN, half a hole": -0.02, "LAK, whole hole": -0.01}, {"member": "cell 5, site 89, O 111 (In4)", "note": "Its form relaxes to another structure in HSE06.", "r²SCAN, whole hole": -0.08, "r²SCAN, half a hole": -0.05, "LAK, whole hole": -0.09}, {"member": "cell 6, site 129, O 80 (In3Ga)", "r²SCAN, whole hole": -0.42, "r²SCAN, half a hole": -0.53, "LAK, whole hole": -0.46}, {"note": "Its form leaves a lasting rearrangement of the film.", "r²SCAN, whole hole": -0.2}, {"r²SCAN, whole hole": -0.38, "LAK, whole hole": -0.44}, {"note": "Its form lies over another that a wider search found at its site. Its form relaxes to another structure in HSE06."}, {"note": "Its form leaves a lasting rearrangement of the film.", "r²SCAN, whole hole": 0.62, "r²SCAN, half a hole": 0.53, "LAK, whole hole": 0.61}, {"member": "cell 7, site 156, O 133 (In3)", "note": "Its form leaves a lasting rearrangement of the film.", "r²SCAN, whole hole": -0.75, "r²SCAN, half a hole": -0.84, "LAK, whole hole": -0.8}, {"member": "cell 7, site 162, O 178 (In3)", "note": "Its form lies over another that a wider search found at its site.", "r²SCAN, whole hole": -0.66, "r²SCAN, half a hole": -0.55, "LAK, whole hole": -0.67}, {"member": "cell 7, site 162, from a later search, O 178 (In3)", "note": "Its form leaves a lasting rearrangement of the film.", "r²SCAN, whole hole": -0.77, "r²SCAN, half a hole": -0.78, "LAK, whole hole": -0.8}, {"note": "Its form leaves a lasting rearrangement of the film. Its form lies over another that a wider search found at its site.", "r²SCAN, whole hole": 0.0, "r²SCAN, half a hole": -0.06, "LAK, whole hole": -0.01}, {"note": "Its form lies over another that a wider search found at its site."}, {"note": "Its form leaves a lasting rearrangement of the film.", "r²SCAN, whole hole": -0.25, "r²SCAN, half a hole": -0.41, "LAK, whole hole": -0.26}, {"member": "cell 8, site 176, O 141 (In2Ga)", "r²SCAN, whole hole": -0.54, "r²SCAN, half a hole": -0.59, "LAK, whole hole": -0.59}, {"member": "cell 8, site 91, O 74 (In2Ga2)", "r²SCAN, whole hole": -0.25, "r²SCAN, half a hole": -0.24, "LAK, whole hole": -0.29}]}, {"quantity": "the change from the perfect film in the mean energy of the most changed O within 4 Å at charge +2, in eV", "methods_and_checks": ["Plane-wave PAW DFT in VASP 6.6.1, with the potentials In_d, Ga_d_GW, Zn, O and H, at 450 eV, in a periodic amorphous cell of about 72 metal atoms, made self-consistent at the one k-point (¼, ¼, ¼). Each run begins with a rough one in PBEsol, which in a charged cell gives a BRMIX warning, as it starts from neutral atoms. Every run is a single point at a structure that r²SCAN relaxed in our DFT code, in a cell that a learned potential had quenched. A defect's structure is a minimum from a search about one site. It needn't be the lowest there, nor its charge the stable one. The cell has one defect for about 100 O, and a uniform background cancels any charge. Its O are matched to the perfect film's by the least movement, which also names any vacant site, and a distance from the defect is from the nearest of that site and its H. The O K edge is the absorption of X-rays by one O's 1s electron, in the dipole approximation, as the mean of three polarisations. The cell is made self-consistent, without spin, with a whole 1s electron or half of one taken from that O and from the cell, in the meta-GGA r²SCAN or LAK. With that density held, the empty levels are found at four special k-points. A line's energy is its level, plus the cost in total energy of the whole hole in the same functional, plus one constant for each method, which puts crystalline ZnO's highest peak at 537.6 eV, the median of seven published spectra, which span 1.1 eV. Lines are Gaussians, 1 eV wide at half height, and there are no vibrations or excitations of a second electron. Everything is for 528 to 548 eV. The edge is where the cross-section first reaches 0.25 Mb, the mean energy is weighted by it, and a peak is a maximum that stands out by 3% of the highest. An initial-state shift is the depth of r²SCAN's 1s level with no hole, less the mean in the perfect cell. For that, the levels of the half of the atoms that lie furthest from the defect are aligned with the perfect cell's. The O is the hydroxyl's, or at a vacancy the one within 4 Å whose level the vacancy changes most, up or down. It's compared with the O at the same site of the perfect film. A film's spectrum would be the mean over all its O. The initial-state shifts aren't corrected for the charged defect's periodic images or background. In, Ga and Zn count as bonded to O within 2.65, 2.35 and 2.5 Å, and to H within 2.45, 2.2 and 2.25, and H to O within 1.3. At three sites in r²SCAN with a whole hole, a 3×3×3 mesh in place of the four k-points changed the cross-section by 1% on average, and moved the edge and peaks by at most 0.1 eV, though a faint peak can come or go. No larger cell was tried, and no second code has repeated a spectrum. Six measured peaks of crystalline β-Ga₂O₃, In₂O₃ and Mg(OH)₂ were compared with our nearest ones. On the scale that we had fixed beforehand, from the highest peaks of ZnO and MgO, r²SCAN's with a whole hole were 1.0 eV off on average, or 30% of the peaks' spacing, which misses our bar of 15%. That matched different peaks of MgO, so after seeing the spectra we set the scale here on ZnO alone. On it the miss is 0.5 eV (15%) with a whole hole in either functional, which is no fresh test. Half a hole does as well on the oxides, but gives no separate first peak in the hydroxide. The heights weren't checked, and we found no measured spectrum of a film like these or of a defect."], "members": [{"member": "cell 1, site 102, O 156 (In3Ga)", "note": "Its form leaves a lasting rearrangement of the film.", "r²SCAN, whole hole": -0.23, "LAK, whole hole": -0.25}, {"note": "Its form leaves a lasting rearrangement of the film.", "r²SCAN, whole hole": -0.26, "r²SCAN, half a hole": -0.32, "LAK, whole hole": -0.24}, {"r²SCAN, whole hole": -0.05, "r²SCAN, half a hole": -0.13, "LAK, whole hole": -0.07}, {"member": "cell 1, site 98, O 177 (In2Ga)", "r²SCAN, whole hole": -0.02, "r²SCAN, half a hole": -0.1, "LAK, whole hole": -0.03}, {"note": "Its form leaves a lasting rearrangement of the film.", "r²SCAN, whole hole": 0.34, "r²SCAN, half a hole": 0.35}, {"note": "Its form leaves a lasting rearrangement of the film.", "r²SCAN, whole hole": 0.24, "LAK, whole hole": 0.23}, {"note": "Its form leaves a lasting rearrangement of the film.", "r²SCAN, half a hole": -0.43, "LAK, whole hole": -0.38}, {"member": "cell 2, site 76, O 121 (In4)", "r²SCAN, whole hole": 0.08, "r²SCAN, half a hole": 0.03, "LAK, whole hole": 0.09}, {"member": "cell 3, site 103, O 81 (In4)", "note": "Its form lies over another that a wider search found at its site.", "r²SCAN, whole hole": -0.17, "r²SCAN, half a hole": -0.32}, {"r²SCAN, whole hole": -0.34, "r²SCAN, half a hole": -0.4}, {"member": "cell 3, site 142, O 168 (InGa2)", "note": "Its form lies over another that a wider search found at its site.", "r²SCAN, whole hole": 0.08, "r²SCAN, half a hole": 0.14, "LAK, whole hole": 0.06}, {"member": "cell 3, site 142, from a later search, O 113 (In4)", "r²SCAN, whole hole": -0.29, "LAK, whole hole": -0.3}, {"note": "Its form lies over another that a wider search found at its site.", "r²SCAN, whole hole": 0.09, "LAK, whole hole": 0.06}, {"r²SCAN, whole hole": 0.11, "r²SCAN, half a hole": 0.11, "LAK, whole hole": 0.09}, {"note": "Its form leaves a lasting rearrangement of the film.", "r²SCAN, whole hole": -0.43, "r²SCAN, half a hole": -0.45, "LAK, whole hole": -0.44}, {"member": "cell 4, site 145, O 123 (In2Ga)", "note": "Its form leaves a lasting rearrangement of the film. Its form lies over another that a wider search found at its site.", "r²SCAN, whole hole": -0.32, "LAK, whole hole": -0.33}, {"r²SCAN, whole hole": 0.41, "r²SCAN, half a hole": 0.29, "LAK, whole hole": 0.38}, {"note": "Its form leaves a lasting rearrangement of the film.", "r²SCAN, whole hole": -0.21, "r²SCAN, half a hole": -0.23, "LAK, whole hole": -0.18}, {"member": "cell 5, site 174, O 96 (In2Ga2)", "r²SCAN, whole hole": -0.21, "r²SCAN, half a hole": -0.16}, {"r²SCAN, whole hole": -0.16, "r²SCAN, half a hole": -0.27}, {"member": "cell 5, site 78, O 145 (In2Ga2)", "r²SCAN, whole hole": 0.06, "r²SCAN, half a hole": 0.02, "LAK, whole hole": 0.05}, {"member": "cell 5, site 89, O 111 (In4)", "note": "Its form relaxes to another structure in HSE06.", "r²SCAN, whole hole": -0.24, "r²SCAN, half a hole": -0.31, "LAK, whole hole": -0.24}, {"member": "cell 6, site 129, O 80 (In3Ga)", "r²SCAN, whole hole": -0.66, "r²SCAN, half a hole": -0.81, "LAK, whole hole": -0.67}, {"note": "Its form leaves a lasting rearrangement of the film."}, {"r²SCAN, half a hole": -0.25, "LAK, whole hole": -0.2}, {"note": "Its form lies over another that a wider search found at its site. Its form relaxes to another structure in HSE06.", "r²SCAN, whole hole": 0.07, "r²SCAN, half a hole": -0.06, "LAK, whole hole": -0.01}, {"note": "Its form leaves a lasting rearrangement of the film.", "r²SCAN, whole hole": -0.24, "r²SCAN, half a hole": -0.18, "LAK, whole hole": -0.24}, {"member": "cell 7, site 156, O 133 (In3)", "note": "Its form leaves a lasting rearrangement of the film.", "r²SCAN, whole hole": 0.06, "r²SCAN, half a hole": 0.06, "LAK, whole hole": 0.03}, {"member": "cell 7, site 162, O 178 (In3)", "note": "Its form lies over another that a wider search found at its site.", "r²SCAN, whole hole": 0.11, "r²SCAN, half a hole": 0.04, "LAK, whole hole": 0.11}, {"member": "cell 7, site 162, from a later search, O 178 (In3)", "note": "Its form leaves a lasting rearrangement of the film.", "r²SCAN, whole hole": 0.06, "r²SCAN, half a hole": -0.02, "LAK, whole hole": 0.06}, {"note": "Its form leaves a lasting rearrangement of the film. Its form lies over another that a wider search found at its site.", "r²SCAN, whole hole": -0.09, "r²SCAN, half a hole": -0.21, "LAK, whole hole": -0.14}, {"note": "Its form lies over another that a wider search found at its site.", "LAK, whole hole": -0.5}, {"note": "Its form leaves a lasting rearrangement of the film.", "r²SCAN, whole hole": -0.09, "r²SCAN, half a hole": -0.12, "LAK, whole hole": -0.09}, {"member": "cell 8, site 176, O 141 (In2Ga)", "r²SCAN, whole hole": 0.5, "r²SCAN, half a hole": 0.41}, {"member": "cell 8, site 91, O 74 (In2Ga2)", "r²SCAN, half a hole": -0.3, "LAK, whole hole": -0.23}]}]}